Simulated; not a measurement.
{"formula": "KNa2HfF8", "space_group": "P2/m", "property": "effective masses", "method": {"name": "r²SCAN without spin–orbit coupling or phonons, as the bare bands' conductivity masses, averaged over each edge's carriers at 300 K", "program": "The DFT code and BoltzTraP2 26.3.1"}, "notes": ["A carrier's mass is the harmonic mean over directions.", "The distance to the next band is the least at one k-point, among the states within 0.1 eV of the edge.", "The moments are held in their order, which a real crystal may have lost at 300 K. Another order, even of nearly the same energy, can halve or double a heavy mass.", "Values are capped at 50 mₑ. A heavier mass is only rough, and the interpolation's noise can make it far too light.", "The remaining notes are on the crystal's structure and ground state.", "Where the moments lie on non-metals, the gap in r²SCAN can be far narrower than a hybrid functional's.", "r²SCAN can choose the wrong magnetic order, or give one to a crystal that really has none."], "caution": "Some of these results are doubtful; see the notes after them.", "values": {"electron_mass_mₑ": 30, "electron_masses_by_direction_mₑ": {"along a": 10, "along c": "over 50", "along b": "over 50"}, "electron_density_of_states_mass_mₑ": 21, "effective_density_of_conduction_states_at_300_K_per_cm3": 2.4e+21, "distance_to_the_next_conduction_band_of_its_spin_eV": "over 5", "hole_mass_mₑ": 32, "hole_masses_by_direction_mₑ": {"along a": 11, "along c": "over 50", "along b": "over 50"}, "hole_density_of_states_mass_mₑ": 23, "effective_density_of_valence_states_at_300_K_per_cm3": 2.8e+21, "distance_to_the_next_valence_band_of_its_spin_eV": 0.0}, "structure": {"cell": {"a": 4.716, "b": 7.47, "c": 5.251, "beta": 90.14}, "sites": [["K", "1a", 0, 0, 0], ["Na", "2l", 0.5, 0.2693, 0.5], ["Hf", "1b", 0, 0.5, 0], ["F", "2m", 0.2093, 0, 0.5309], ["F", "2n", 0.2473, 0.5, 0.689], ["F", "4o", 0.2349, 0.3035, 0.1513]], "relaxed_in": "r²SCAN", "starting_structure": "a calculated one from the Alexandria database"}, "ground_state": {"method": "r²SCAN", "program": "dft", "energy_above_hull_meV_per_atom": 50, "magnetic_order": "antiferromagnetic"}, "notes_on_the_results": {"notes": ["Electrons: 10.1 mₑ along a, 1500 along c and 60000 along b, with a harmonic mean of 30.2. Their density-of-states mass, with all bands and valleys, is 21.2 mₑ. At the edge's own wavevector, the next band of its spin lies 6.17 eV higher. Among the states within 0.1 eV of the edge, that vertical distance falls to about 5.37 eV.", "Holes: 11.2 mₑ along a, 340 along c and 380 along b, with a harmonic mean of 31.5. Their density-of-states mass, with all bands and valleys, is 22.9 mₑ. At the edge's own wavevector, the next band of its spin lies 0.06 eV lower. Among the states within 0.1 eV of the edge, that vertical distance falls to zero.", "The gap of these bands, 2.42 eV, is well under HSE06's, 4.23, so their edges may be other states than the real ones, or have other shapes.", "The magnetic cell is twice as large as the crystal's primitive cell. That folds the bands, so the next band can be the same one, brought from another wavevector.", "The remaining notes are on the crystal's structure and ground state.", "Started from a learned potential's guess instead, DFT relaxes the crystal into another form, with space group P2/m and 15.89 Å³ per atom, which is 12 meV per atom lower, and which the energy above the hull doesn't count."], "on_the_method": {"known_error": "We have no test on magnets or on bands as narrow as its electrons' and holes', whose masses depend strongly on the functional, and whose real carriers often hop as small polarons."}}, "run_times": {"this_property": ["r²SCAN single point with band energies, 5 runs (24 atoms, 120 k-points, spin-polarised): from 25 s (bands at 2 k-points) to 3.0 min (bands at 320 k-points) on 16 vCPUs, summing to 8.1 min.", "BoltzTraP2, band interpolation and Boltzmann transport (24 atoms, 32 bands, 207 irreducible k-points): 8 s on 4 vCPUs (AMD EPYC).", "Together these used 2.2 vCPU-hours."]}}